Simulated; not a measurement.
{"material": "amorphous SiO₂/largely crystalline HfO₂ with an oxide layer of 75% Sn and 25% Ga", "family": "dipole layers between amorphous silica and largely crystalline hafnia", "design": {"dopant": "Sn", "codopant": "Ga", "share": 25}, "added_cations_1e14_per_cm2": {"Ga": 1.81, "Sn": 5.44}, "method": "Learned potentials made this structure. NEP89 quenched the two films, and PET-MAD relaxed them, and then, with every mass set to 25 u, melted the middle of the stack at 5000 K, held it at 3200 K for 4.5 ps, cooled it to 1400 K in 9 ps and then to 100 K, and relaxed it. r²SCAN at 500 eV (PAW, Γ point, dipole correction) then relaxed it for up to 12 steps, towards 0.12 eV/Å. Atoms tagged 0 stayed where the potentials put them, and those tagged 2 moved as one body. The undoped stacks' and crystalline oxides' values were calculated beforehand in the DFT code, with the same PAW files. A threshold shift is the vacuum step of a blank, which is the same stack with a layer of HfO₂, less this stack's.", "check_against_measurements": "This method missed its check: for six elements, differences between mean shifts were 0.32 V off, where 0.25 was allowed and predicting no change gives 0.44. That supports a large change's direction, and not its size. The other quantities are unchecked. No measured shift was compared for Ga. No measured shift was compared for Sn.", "limits": "There is no silicon channel, gate metal or fixed charge, and the layer was put at the interface by hand. The potentials have no explicit long-range electrostatics. PET-MAD's energies favour large dipoles more than r²SCAN's do, so it probably exaggerates differences between layers. The slab's free faces can set its gap. The melt's height is fixed by an assumed volume for each oxide, which the added thickness mostly repeats.", "note": "This is one small glass. Its step scatters from glass to glass by 0.6 to 1.2 V, depending on the layer, so only the mean of many is a prediction. A state's shares are as the DFT code divides it among the atoms, and another division would give other shares.", "zero_of_the_shifts": "The blank only adds HfO₂ to HfO₂, which should shift nothing, yet its vacuum step lies 0.26 ± 0.05 V from that of the stack with no layer, for an unknown cause. So the zero of these shifts is unsure by about that much, and those from the blank were mostly more negative than the measured ones.", "threshold_shift_of_all_cells_V": {"mean": 0.114, "standard_error": 0.069, "cells": 120, "mean_from_the_stack_with_no_layer": 0.375}, "left_out_of_the_mean_because": "the gap was under 0.2 eV", "r2SCAN": {"vacuum_step_hafnia_less_silica_eV": -1.488, "slab_gap_eV": 0.035, "highest_filled_state_shares": {"Si": 0.0, "O": 0.96, "Hf": 0.03, "Sn": 0.01, "Ga": 0.0}, "lowest_empty_state_shares": {"Si": 0.0, "O": 0.96, "Hf": 0.03, "Sn": 0.0, "Ga": 0.0}, "threshold_shift_V": -0.654, "largest_force_left_eV_per_angstrom": 0.537, "dopants": {"Ga": {"effective_coordination_number": 3.91, "oxygen_bond_angstrom": 1.847, "share_of_its_oxygens_on_Si": 0.29, "share_of_its_oxygens_on_Hf": 0.29}, "Sn": {"effective_coordination_number": 4.02, "oxygen_bond_angstrom": 1.999, "share_of_its_oxygens_on_Si": 0.43, "share_of_its_oxygens_on_Hf": 0.39}}, "Si_O_Si_bridges": 39, "oxygens_on_one_Si": 18, "O_O_bonds": 0}, "structure_from_the_learned_potentials": {"cell_angstrom": [10.5, 10.5, 29.0], "elements": "Si Si O O O Si O Si Si O O Si O O Si O O O O O O Si O O Si Si Si Si O O O Si O O O O Si O Si O O O O O Si O O O Si O O Si O Si O O Si O O O Si O Si O O O O O Si O Si O Hf O Hf O O O O O O O O O Hf Hf Hf Hf O O O O O O O Hf Hf Hf O O O O O Hf Hf O O O O Hf O Hf O O O Hf O Hf Hf O Hf O O Hf O O O O Hf Hf Hf O Hf O O O O O Hf O Hf O O O Sn Sn O O O O Ga Sn O O O O O Sn Sn O Ga O O Sn O O O", "tags": "11010011101110000100101101000010011000100000001101111100010111110011101111111111112121212122211211222122222122221212212212121221212111212111122211111111111111111111111", "positions_angstrom": [[8.712, 6.682, 15.765], [5.726, 7.559, 9.399], [6.332, 1.3, 5.091], [4.308, 6.274, 15.678], [5.314, 8.679, 8.298], [4.929, 1.329, 5.945], [2.976, 2.564, 9.605], [8.035, 4.061, 10.512], [0.367, 7.593, 11.148], [9.841, 3.925, 6.818], [2.552, 5.201, 9.965], [10.35, 1.807, 16.414], [4.845, 4.031, 10.727], [1.359, 10.039, 5.338], [8.41, 9.022, 7.285], [3.289, 8.158, 5.518], [5.456, 6.79, 6.314], [7.349, 5.47, 10.932], [3.045, 9.826, 7.531], [9.927, 9.384, 6.856], [4.274, 7.15, 10.029], [8.284, 3.799, 7.28], [1.206, 0.737, 10.408], [9.37, 3.049, 16.51], [10.483, 0.13, 5.983], [0.609, 6.013, 13.883], [7.74, 1.018, 5.865], [6.879, 6.454, 7.009], [4.402, 2.863, 6.025], [0.426, 1.409, 6.853], [0.2, 9.216, 11.497], [3.821, 6.833, 6.297], [3.861, 0.31, 5.254], [9.589, 2.261, 12.995], [3.969, 2.056, 14.74], [8.003, 7.577, 6.68], [0.567, 2.962, 7.244], [3.082, 6.84, 7.775], [1.455, 2.314, 10.07], [7.867, 2.301, 6.852], [8.279, 9.181, 8.877], [9.19, 0.723, 5.112], [6.716, 6.516, 8.628], [3.444, 5.372, 5.67], [4.472, 10.071, 8.304], [1.948, 3.514, 6.67], [8.04, 9.992, 13.338], [4.507, 10.497, 9.836], [2.856, 9.693, 5.9], [1.219, 3.005, 11.497], [9.516, 4.175, 11.177], [2.814, 6.696, 9.394], [6.683, 8.007, 10.654], [10.419, 3.476, 12.338], [8.104, 3.951, 8.872], [0.556, 2.949, 8.862], [3.469, 4.04, 6.62], [0.818, 6.822, 12.468], [7.447, 10.14, 6.647], [1.162, 2.212, 15.606], [3.674, 4.034, 9.674], [1.414, 0.536, 13.155], [2.786, 6.152, 16.173], [0.599, 3.309, 18.513], [3.98, 4.497, 8.125], [5.157, 0.792, 7.478], [0.525, 4.454, 13.456], [7.763, 7.306, 12.868], [1.45, 10.291, 11.734], [7.414, 4.981, 6.584], [7.803, 6.948, 11.351], [1.462, 7.47, 9.93], [7.766, 6.98, 19.74], [4.454, 5.365, 18.814], [7.73, 1.312, 19.707], [2.397, 4.715, 16.795], [7.638, 8.393, 18.326], [7.232, 5.267, 18.915], [7.117, 6.546, 15.319], [9.074, 5.74, 16.987], [2.137, 5.729, 19.819], [6.636, 2.034, 14.348], [2.364, 9.645, 23.9], [4.325, 8.729, 18.36], [2.362, 2.961, 22.375], [9.256, 9.604, 17.513], [5.861, 8.21, 22.38], [6.91, 8.563, 14.241], [4.112, 6.806, 21.894], [5.792, 2.764, 20.257], [9.363, 9.641, 23.905], [7.611, 9.328, 22.088], [2.361, 1.585, 23.847], [9.692, 5.708, 19.519], [3.993, 2.868, 18.372], [4.114, 0.296, 23.472], [0.594, 7.095, 19.744], [9.139, 4.166, 18.254], [2.362, 6.835, 23.85], [0.612, 9.328, 22.085], [0.615, 6.807, 21.894], [5.866, 7.631, 20.285], [0.612, 4.078, 22.082], [5.862, 2.962, 22.375], [7.613, 0.294, 23.473], [2.36, 4.393, 23.901], [7.61, 6.808, 21.894], [2.372, 2.672, 20.307], [4.111, 1.557, 21.891], [7.612, 5.545, 23.474], [0.614, 1.556, 21.889], [9.362, 2.961, 22.374], [2.371, 9.926, 16.033], [5.863, 4.39, 23.904], [5.814, 3.794, 16.423], [4.112, 5.545, 23.476], [7.613, 1.557, 21.89], [2.36, 9.24, 17.836], [0.613, 5.544, 23.473], [9.362, 6.832, 23.848], [0.535, 1.564, 19.672], [4.112, 4.079, 22.087], [9.387, 8.058, 20.373], [9.362, 8.211, 22.379], [9.439, 0.24, 19.756], [4.115, 9.331, 22.084], [9.362, 1.581, 23.843], [7.585, 2.83, 18.39], [2.363, 8.211, 22.378], [4.15, 1.367, 19.671], [0.613, 0.296, 23.471], [6.181, 9.321, 15.868], [3.998, 7.088, 19.647], [9.52, 0.565, 15.628], [5.862, 9.639, 23.909], [2.432, 0.349, 19.17], [9.363, 4.391, 23.902], [2.359, 8.215, 20.22], [5.827, 3.9, 18.494], [0.419, 8.593, 18.247], [2.464, 4.152, 18.67], [5.863, 1.579, 23.842], [7.613, 4.079, 22.085], [5.859, 6.83, 23.85], [5.616, 3.116, 12.374], [6.033, 9.716, 17.797], [7.747, 0.366, 17.803], [5.639, 4.666, 13.493], [5.365, 8.996, 13.077], [0.184, 0.82, 17.691], [5.715, 5.241, 15.208], [8.4, 1.226, 14.137], [2.505, 7.212, 17.411], [8.873, 8.318, 15.944], [9.685, 6.347, 14.519], [9.341, 2.759, 20.249], [2.769, 9.393, 11.688], [2.406, 0.958, 14.825], [4.585, 10.114, 11.747], [1.797, 6.406, 14.882], [5.408, 2.024, 15.842], [4.575, 1.484, 12.199], [5.058, 0.937, 17.302], [8.53, 10.014, 10.684], [5.89, 0.196, 19.707], [7.265, 2.841, 11.252], [9.309, 7.288, 10.724]]}, "structure_after_r2SCAN": {"cell_angstrom": [10.5, 10.5, 29.0], "elements": "Si Si O O O Si O Si Si O O Si O O Si O O O O O O Si O O Si Si Si Si O O O Si O O O O Si O Si O O O O O Si O O O Si O O Si O Si O O Si O O O Si O Si O O O O O Si O Si O Hf O Hf O O O O O O O O O Hf Hf Hf Hf O O O O O O O Hf Hf Hf O O O O O Hf Hf O O O O Hf O Hf O O O Hf O Hf Hf O Hf O O Hf O O O O Hf Hf Hf O Hf O O O O O Hf O Hf O O O Sn Sn O O O O Ga Sn O O O O O Sn Sn O Ga O O Sn O O O", "tags": "11010011101110000100101101000010011000100000001101111100010111110011101111111111112121212122211211222122222122221212212212121221212111212111122211111111111111111111111", "positions_angstrom": [[8.572, 6.842, 15.331], [5.708, 7.556, 9.389], [6.332, 1.3, 5.091], [4.139, 6.79, 15.435], [5.314, 8.679, 8.298], [4.929, 1.329, 5.945], [3.006, 2.595, 9.613], [8.095, 4.161, 10.516], [0.291, 7.7, 10.904], [9.841, 3.925, 6.818], [2.558, 5.23, 9.984], [9.984, 2.132, 16.13], [4.942, 4.059, 10.583], [1.359, 10.039, 5.338], [8.41, 9.022, 7.285], [3.289, 8.158, 5.518], [5.456, 6.79, 6.314], [7.408, 5.552, 11.004], [3.045, 9.826, 7.531], [9.927, 9.384, 6.856], [4.264, 7.161, 10.037], [8.284, 3.799, 7.28], [1.201, 0.768, 10.289], [9.035, 3.402, 16.262], [10.483, 0.13, 5.983], [0.559, 6.263, 13.679], [7.74, 1.018, 5.865], [6.879, 6.454, 7.009], [4.402, 2.863, 6.025], [0.426, 1.409, 6.853], [0.047, 9.328, 11.231], [3.821, 6.833, 6.297], [3.861, 0.31, 5.254], [9.692, 2.734, 13.189], [3.639, 2.576, 14.411], [8.003, 7.577, 6.68], [0.567, 2.962, 7.244], [3.082, 6.84, 7.775], [1.482, 2.341, 10.034], [7.867, 2.301, 6.852], [8.279, 9.181, 8.877], [9.19, 0.723, 5.112], [6.716, 6.516, 8.628], [3.444, 5.372, 5.67], [4.472, 10.071, 8.304], [1.948, 3.514, 6.67], [7.863, 10.422, 12.784], [4.459, 10.517, 9.824], [2.856, 9.693, 5.9], [1.26, 3.0, 11.477], [9.613, 4.3, 11.081], [2.821, 6.72, 9.377], [6.663, 8.048, 10.604], [10.558, 3.725, 12.263], [8.104, 3.951, 8.872], [0.556, 2.949, 8.862], [3.469, 4.04, 6.62], [0.707, 7.107, 12.313], [7.447, 10.14, 6.647], [0.867, 2.526, 15.445], [3.675, 4.072, 9.647], [1.1, 0.628, 13.018], [2.614, 6.648, 15.936], [0.322, 3.799, 18.184], [3.98, 4.497, 8.125], [5.157, 0.792, 7.478], [0.865, 4.741, 13.223], [8.06, 7.691, 12.62], [1.315, 10.345, 11.634], [7.414, 4.981, 6.584], [7.891, 7.087, 11.173], [1.48, 7.556, 9.808], [7.447, 7.439, 19.397], [4.142, 5.789, 18.574], [7.4, 1.842, 19.434], [2.232, 5.179, 16.47], [7.364, 8.729, 17.819], [6.941, 5.711, 18.539], [6.965, 6.82, 14.906], [8.899, 6.166, 16.719], [1.782, 6.214, 19.453], [6.47, 2.47, 14.057], [2.043, 10.237, 23.538], [4.054, 9.269, 17.998], [2.041, 3.553, 22.013], [8.916, 9.882, 16.882], [5.541, 8.802, 22.018], [7.022, 8.872, 13.893], [3.792, 7.398, 21.532], [5.516, 3.272, 19.894], [9.043, 10.233, 23.543], [7.291, 9.92, 21.726], [2.041, 2.177, 23.485], [9.333, 6.181, 19.291], [3.738, 3.238, 18.009], [3.794, 0.887, 23.11], [0.25, 7.57, 19.395], [8.845, 4.606, 17.982], [2.042, 7.427, 23.488], [0.292, 9.92, 21.723], [0.294, 7.399, 21.532], [5.564, 8.15, 19.873], [0.291, 4.67, 21.72], [5.542, 3.554, 22.013], [7.293, 0.886, 23.111], [2.039, 4.985, 23.539], [7.29, 7.4, 21.532], [2.079, 3.198, 19.953], [3.79, 2.149, 21.529], [7.292, 6.137, 23.112], [0.294, 2.148, 21.527], [9.042, 3.552, 22.012], [2.158, 10.382, 15.784], [5.543, 4.981, 23.542], [5.523, 4.247, 16.083], [3.791, 6.137, 23.114], [7.293, 2.148, 21.528], [2.032, 9.722, 17.582], [0.292, 6.136, 23.11], [9.042, 7.424, 23.486], [0.298, 2.078, 19.341], [3.792, 4.671, 21.725], [9.044, 8.614, 19.966], [9.042, 8.802, 22.017], [9.164, 0.899, 19.817], [3.795, 9.923, 21.721], [9.042, 2.172, 23.481], [7.267, 3.239, 17.997], [2.043, 8.803, 22.016], [3.819, 1.872, 19.452], [0.293, 0.887, 23.109], [6.604, 9.86, 15.604], [3.681, 7.585, 19.277], [9.12, 0.939, 15.298], [5.541, 10.231, 23.547], [2.098, 0.859, 18.88], [9.042, 4.983, 23.54], [2.015, 8.742, 19.799], [5.51, 4.377, 18.127], [0.048, 9.0, 17.764], [2.212, 4.625, 18.35], [5.543, 2.171, 23.48], [7.292, 4.671, 21.723], [5.539, 7.422, 23.488], [5.525, 3.258, 12.285], [5.796, 10.166, 17.481], [7.595, 0.681, 17.737], [5.262, 4.914, 13.238], [5.308, 9.048, 13.01], [-0.242, 1.181, 17.448], [5.436, 5.676, 14.847], [8.179, 1.642, 13.617], [2.341, 7.675, 17.208], [8.836, 8.471, 15.342], [9.538, 6.192, 14.218], [8.989, 3.313, 19.867], [2.641, 9.476, 11.728], [2.139, 1.378, 14.538], [4.464, 10.169, 11.714], [1.564, 6.96, 14.723], [5.15, 2.517, 15.445], [4.588, 1.531, 12.182], [4.852, 1.248, 16.7], [8.74, 10.537, 10.282], [5.539, 0.732, 19.323], [7.361, 2.96, 11.386], [9.341, 7.21, 10.394]]}, "run_times": ["melt and quench of 2 cells with the learned potential PET-MAD, 64 runs (167 atoms): 2,105 to 6,058 s each on 4 vCPUs (AMD EPYC, Intel Xeon).", "r²SCAN relaxation, 128 runs (167 atoms): 113 to 1,350 s each on 16 vCPUs (AMD EPYC, Intel Xeon).", "HSE06 single point, 4 runs (167 atoms): 551 to 1,048 s each on 16 vCPUs (Intel Xeon)."]}